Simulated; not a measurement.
{"film": "amorphous In–Zn oxide (In:Zn = 2:1)", "defect": "an added H₂ molecule", "series": "H₂ molecules in amorphous In–Zn oxide (In:Zn = 2:1), from site to site", "method": "Plane-wave PAW DFT in our DFT code, at the one k-point (¼, ¼, ¼) and at the film's own fixed lattice. r²SCAN found the structures, with the middle of a smooth cutoff at 330 eV in the searches and then at 540 eV. HSE06, DD-PBE0 and HISS are single points at those structures, at 510 eV. DD-PBE0 has 1/ε∞ = 0.246 of exact exchange, by the film's calculated ε∞, and HISS is a double range-separated hybrid. An even number of electrons was relaxed without spin, and then tested for a lower magnetic state in r²SCAN, but in the hybrids only at saddles with a narrow gap. \"HSE06, relaxed\" is no single point, but has each structure converged again in HSE06. At each charge DFT relaxed starting structures about the site, and for a full shell that stayed there a learned potential proposed more. The lowest form at the site was taken, which needn't be the lowest in the cell. Where hops were searched, it then settled, step by step, into any lower minimum that it reaches with its electrons kept, either over less than 0.2 eV or, if that minimum is no hop away, by a way no higher than its lowest hop. Values are for the settled form unless they say otherwise. Only intact H₂ was searched, and a split pair may lie lower. Its turning is treated as a harmonic vibration, which is crude in a wide void. A formation energy has the Fermi level at the conduction edge, counts O from ½O₂ and H from ½H₂ at rest, and has Kumagai and Oba's correction for a charge's images. A level (q/q′) is the Fermi level at which those charges tie. Levels are counted from the same method's conduction edge in the perfect cell, with its atoms at rest, so a negative one is in the gap and a positive one in the band. That edge is at Γ, from a 2×2×2 mesh. Electrons that spread over more than a quarter of the atoms are the band's, and give no value. Atoms' shares and charges, lengths and harmonic wavenumbers are r²SCAN's. A free energy adds the ideal gas and three modes for each atom that comes or goes, and no other change in the film's vibrations or edges. To see whether the glass itself had relaxed, each full shell's form was undone, with any missing O put back in the best of up to 25 holes. A form one hop away wasn't, and may include such a gain. It's the end of one of the lowest few hops, and others may end lower. In, Ga and Zn count as bonded to O within 2.65, 2.35 and 2.5 Å, and to H within 2.45, 2.2 and 2.25. A bond to O is broken or made if it passes that by 0.15 Å on both sides. Coordinates are in Å from the O, the vacant site, the H or the middle of two H.", "film's_making": "The film is modelled by 8 cubic, periodic and stoichiometric cells of 168 atoms, with no surface and no hydrogen of their own. A learned potential cooled each from a melt, at 30 K/ps from 1,900 to 700 K, at no pressure. Most compositions were cooled more slowly, but those like this one then tend to crystallise. r²SCAN relaxed the cells to zero pressure, though a cube keeps a shear stress of about 1 GPa, and aged them: it put a vacancy (neutral, and +2) or a proton at each O, or a hydride beside each metal atom, relaxed, undid that and relaxed again, and kept any form that was over 0.04 eV lower with no O–O or metal–metal bond. A wider search can still find lower ones. A sputtered or ALD film isn't made so, and its structure may differ.", "known_errors": "At 34 sites r²SCAN's search was repeated with twice the effort and another seed. Of their 60 forms, 49 kept their energy within 0.05 eV. Seven came out lower, by up to 0.4 eV (about 30% of r²SCAN's gap), and four higher, by up to 0.75. Forms in five compositions were relaxed again in cells eight times as large, in r²SCAN at the lower cutoff and with no new search. Some bare vacancies then gave their electrons to the band, and fell by 0.4 to 1.5 eV (30% of r²SCAN's gap or more), so the small cell can hold forms that a film wouldn't. They were all three neutral ones whose filled level lay within 0.3 eV of the conduction edge, three of 13 from there to 0.7, and seven of nine at +1 within 0.6, but none of 13 deeper forms. With electrons kept at the defect, 39 levels moved by 0.05 eV (root mean square; 4% of that gap), and 81 formation energies by 0.06, but 20 others, in which more than five atoms move over 0.5 Å, by 0.18 (15%). At the same structures, 16 r²SCAN levels differed in VASP by 0.04 eV, and 40 formation energies by 0.07 (root mean squares; 3 and 5% of the gap). From each method's conduction edge, 29 levels lay on average 0.57 eV higher in r²SCAN than in the RPA with G₀W₀'s edge, and 0.40 higher in HSE06 (19 and 14% of G₀W₀'s gap). DD-PBE0's and HISS's differed from the RPA's by 2 and 5% of it (root mean squares), though their gaps are 17% wider.", "lab_check": "We found no measured energy of H₂ in such a film, so that is unchecked. In crystalline ZnO, r²SCAN's harmonic H–H stretch was 1.4% under the one that measured lines imply.", "cell": {"atoms": "In48 Zn24 O96", "side_Å": 13.01, "film's_density_g/cm³": 6.48}, "site": "cell 7, site 121, an O that was chosen beside its cell's widest void", "cell's_gap_eV": {"r²SCAN": 0.91, "HSE06": 1.94, "DD-PBE0": 2.59, "HISS": 2.83, "HSE06, relaxed": 2.01}, "charges": [{"charge": "0", "starting_structures": "33", "hydrogen_is": "H₂", "hydrogen": [{"nearest_O_Å": 2.081, "other_H_Å": 0.749, "Bader_charge_e": 0.02}, {"nearest_O_Å": 2.329, "other_H_Å": 0.749, "Bader_charge_e": -0.04}], "from_the_chosen_site_Å": 2.23, "film's_change": {"furthest_move": "O by 0.21 Å"}, "atoms_within_3.5_Å_xyz": "H 0.00 0.33 -0.18; H 0.00 -0.33 0.18; O 0.08 1.67 -1.77; O 1.72 -1.38 1.36; Zn 0.61 -0.23 2.59; O -1.26 -1.02 -2.29; O -2.31 -1.14 1.20; Zn 2.79 -0.61 -0.14; Zn 0.27 0.10 -2.84; Zn -2.38 0.73 1.49; O -0.69 1.13 2.58; O -0.34 -3.07 -0.25; In -2.19 -2.14 -0.74; In -1.82 2.35 -1.44; O 2.01 2.50 0.84; In 0.29 -2.98 1.67; In 1.98 2.46 -1.47; O -1.13 3.26 0.48", "H's_wavenumbers_cm⁻¹": [4248, 600, 494, 441, 326, 205], "formation_energy_eV": {"r²SCAN": 0.2, "HSE06": 0.31, "DD-PBE0": 0.3, "HISS": 0.25, "HSE06, relaxed": 0.31}, "a_lower_form_one_hop_away": {"hop": "from H₂ to one H on metal and a hydroxyl", "barrier_in_r²SCAN_eV": 0.44, "formation_energy_eV": {"r²SCAN": -0.16, "HSE06": -0.04, "DD-PBE0": -0.05, "HISS": -0.06, "HSE06, relaxed": -0.05}}, "to_add_for_a_free_energy_eV": {"for its H, against 0.05 bar of H₂": {"100 °C": 0.58, "250 °C": 0.79, "400 °C": 0.99}}}], "note_on_the_runs": "A run of rough relaxations has up to four, with the time of all and the steps of the longest.", "run_times": ["rough r²SCAN relaxations of a search, in our DFT code, 11 runs (168 to 170 atoms): 52 to 530 s each on 4 vCPUs (AMD EPYC).", "relaxations with a learned potential, and not DFT (170 atoms): 9 s on one shared H100.", "r²SCAN relaxation and single point, in our DFT code, 2 runs (168 to 170 atoms): 189 to 223 s each on 8 vCPUs (AMD EPYC).", "single points in HSE06, DD-PBE0, HISS, with the search for lower states, in our DFT code, 2 runs (168 to 170 atoms): 41 to 51 s each on one H200.", "HSE06 relaxation and single point, in our DFT code, 2 runs (168 to 170 atoms): 23 to 29 s each on one H200.", "r²SCAN force constants by finite differences, in our DFT code (170 atoms): 359 s on 8 vCPUs (AMD EPYC).", "the molecule H₂ in each method, in our DFT code (2 atoms): 141 s on 8 vCPUs (AMD EPYC).", "single points in r²SCAN, HSE06, DD-PBE0, HISS, with the search for lower states, in our DFT code (168 atoms): 124 s on one H200.", "single points in HSE06, with the search for lower states, in our DFT code (168 atoms): 36 s on one H200."]}